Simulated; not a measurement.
{"formula": "Rb2NaMgF6", "space_group": "Fm-3m", "property": "relaxed structure and formation energy", "method": {"name": "r²SCAN", "program": "dft", "known_error": "On oxides and halides in our tests, it missed measured formation enthalpies by 0.07 eV per atom and volumes by 1% on average. Its competing phases and elements may have used any of our builds. Put on one zero, their energies agreed within 0.13 meV per atom in nine of ten, but about one magnetic run in fifty ended in another state."}, "notes": ["A learned potential took the relaxation's first steps, and DFT finished it. No distortion of lower symmetry was looked for, except any that an order of spins or orbitals brings, so the crystal may be unstable against one.", "The hull is built from a list of measured and predicted phases of these elements, in the same method. Most of those were relaxed by a learned potential and then loosely by DFT, which in a few left the potential's cell as it was.", "The states at the Fermi level are averaged over about 0.1 eV.", "The formation energy is relative to bcc Rb, bcc Na, hcp Mg and F₂ molecules.", "Our list of phases has no other structure of this formula, so none was compared.", "r²SCAN can give a metal moments that are too large, or that the real one lacks, and can choose the wrong order."], "caution": "Some of these results are doubtful; see the notes after them.", "values": {"formation_energy_eV_per_atom": -2.934, "energy_above_hull_meV_per_atom": 38, "cohesive_energy_eV_per_atom": 3.89, "band_gap_eV": 0.0, "states_at_fermi_level_per_eV_per_atom": 0.97, "unenhanced_sommerfeld_coefficient_mJ_per_K2_per_mol_of_atoms": 2.3, "density_g_per_cm3": 3.65, "volume_Å3_per_atom": 15.12, "magnetic_order": "ferromagnetic", "kind_of_order_is_decided_in_this_method": false, "net_moment_μB_per_formula_unit": 1.0, "dimensions_of_bonding": 3, "is_polar": false, "nearest_neighbours_Å": {"Mg–F": 1.97, "Na–F": 2.26, "Rb–F": 2.99}, "neighbours": {"Rb": "12 F at 2.99 Å [RbF₁₂ cuboctahedron]", "Na": "6 F at 2.26 Å [NaF₆ octahedron]", "Mg": "6 F at 1.97 Å [MgF₆ octahedron]", "F": "1 Mg at 1.97 Å, 1 Na at 2.26 Å and 4 Rb at 2.99 Å"}, "shortest_distances_of_other_pairs_Å": {"Rb–Na": 3.66, "Rb–Mg": 3.66}, "lowest_mixture_of_other_formulas": [{"formula": "RbMgF3", "space_group": "Pm-3m", "share_of_atoms": 0.5, "formation_energy_eV_per_atom": -3.541, "structure_is_from": "the Materials Project"}, {"formula": "RbF2", "space_group": "I4/mmm", "share_of_atoms": 0.3, "formation_energy_eV_per_atom": -2.038, "structure_is_from": "Alexandria"}, {"formula": "NaF", "space_group": "Fm-3m", "share_of_atoms": 0.2, "formation_energy_eV_per_atom": -2.951, "structure_is_from": "the Materials Project"}], "energy_above_that_mixture_meV_per_atom": 38}, "structure": {"cell": {"a": 8.457}, "sites": [["Rb", "8c", 0.25, 0.25, 0.25], ["Na", "4a", 0, 0, 0], ["Mg", "4b", 0.5, 0.5, 0.5], ["F", "24e", 0.2668, 0, 0]], "relaxed_in": "r²SCAN", "before_relaxation": {"source": "a calculated one from the Alexandria database", "space_group": "Fm-3m", "cell": {"a": 8.635}, "sites": [["Rb", "8c", 0.25, 0.25, 0.25], ["Na", "4a", 0, 0, 0], ["Mg", "4b", 0.5, 0.5, 0.5], ["F", "24e", 0.2679, 0, 0]]}}, "notes_on_the_results": {"notes": ["Through its 6 F, Na shares corners with 6 Mg. Through its 6 F, Mg shares corners with 6 Na. That count leaves out Rb.", "The magnetic order is undecided, since the lowest states are too close to rank with confidence.", "The crystal's carriers and moments are those of holes in its anions' p bands. A functional without exact exchange spreads such holes too far, and so can a hybrid on the same symmetric structure. A real crystal would probably trap them, on single anions or in bonds between two, and not be a magnetic metal."]}, "run_times": {"relaxation_and_ground_state": ["The learned potential PET-MAD, first guess at the structure, which DFT may not use (10 atoms): 11 s on 4 vCPUs (AMD EPYC).", "r²SCAN single point, 16 runs: from 3 s (10 atoms, 5×5×5 k-mesh, light settings) to 32 s (20 atoms, 64 k-points, spin-polarised, light settings) on 4 vCPUs, summing to 3.2 min.", "r²SCAN single point, 3 runs (20 atoms, spin-polarised): from 12 s (64 k-points, light settings) to 37 s (432 k-points) on 16 vCPUs (Intel Xeon), summing to 72 s.", "r²SCAN relaxation, 3 runs (spin-polarised): from 11 s (10 atoms, 7×7×7 k-mesh, 4 steps) to 29 s (20 atoms, 432 k-points, 4 steps) on 16 vCPUs (Intel Xeon), summing to 67 s.", "r²SCAN single point with band energies (10 atoms, 864 k-points, bands at 68 k-points, spin-polarised): 7 s on 16 vCPUs (Intel Xeon).", "r²SCAN single point with band energies (10 atoms, 864 k-points, bands at 2 k-points, spin-polarised): 10 s on 4 vCPUs (AMD EPYC).", "Together these used 53 vCPU-minutes."]}}